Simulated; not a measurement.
{"formula": "Rb3SrPu2O9", "space_group": "Cm", "property": "magnetic ground state among collinear orders", "method": {"name": "r²SCAN+U (U = 1 eV on Pu)", "program": "dft", "known_error": "Our tests don't give its error for the magnetic order of a compound of Np or Pu, and it can choose the wrong order, or give one to a crystal that really has none."}, "notes": ["The moments are spins alone, and a site's is that within a sphere whose radius is about 0.4 of its atom's shortest bond.", "A label such as Pu1 counts that element's sites, in the structure's order.", "The values with spin–orbit coupling rest on a further run, with no atom moved and the spins started along c. All the others leave it out. A small change in an actinide's spin doesn't show that the coupling matters little.", "The moments on plutonium are the spins alone, without the orbital moment, which opposes the spin and is usually as large or larger. The real moments on plutonium, and their order, may be quite different, or they may vanish.", "With spin–orbit coupling a gap in r²SCAN+U is usually too narrow, so it needn't be nearer the real one than the gap without.", "With a U, an order of the f orbitals can distort a crystal far more than it really does."], "caution": "Some of these results are doubtful; see the notes after them.", "structure": {"cell": {"a": 10.759, "b": 6.157, "c": 7.616, "beta": 90.03}, "sites": [["Rb", "2a", 0, 0, 0], ["Rb", "2a", 0.3322, 0, 0.6797], ["Rb", "2a", 0.6648, 0, 0.3378], ["Sr", "2a", 0.6653, 0, 0.8403], ["Pu", "2a", 0.3345, 0, 0.18], ["Pu", "2a", 0.998, 0, 0.4958], ["O", "2a", 0.1476, 0, 0.3434], ["O", "2a", 0.487, 0, 0.0334], ["O", "2a", 0.8536, 0, 0.6443], ["O", "4b", 0.0741, 0.2244, 0.6437], ["O", "4b", 0.258, 0.2227, 0.0316], ["O", "4b", 0.4134, 0.2502, 0.3431]], "relaxed_in": "r²SCAN+U (U = 1 eV on Pu)", "starting_structure": "a calculated one from the Alexandria database"}, "values": {"magnetic_order": "ferrimagnetic", "kind_of_order_is_decided_in_this_method": true, "net_moment_μB_per_formula_unit": 1.0, "magnetisation_T": 0.046, "site_moments_μB": {"Pu1": 2.11, "Pu2": -1.26, "O1": 0.04, "O2": -0.09, "O3": 0.09, "O5": -0.13, "O4": 0.1}, "with_spin_orbit": {"sizes_of_spin_moments_μB": {"Pu": {"from": 1.15, "to": 1.92}}, "net_spin_moment_μB_per_formula_unit": 0.91}, "without_it_on_the_same_k_points": {"sizes_of_spin_moments_μB": {"Pu": {"from": 1.26, "to": 2.11}}, "net_spin_moment_μB_per_formula_unit": 1.0}, "list_of_orders": [{"order": "the ground state's order (spins opposed in all of the Pu1–Pu2 pairs at 4.28 Å, all at 4.35 Å, all at 6.30 Å and all at 6.34 Å)", "energy_meV_per_magnetic_atom": -32}, {"order": "spins opposed in all of the Pu1–Pu2 pairs at 4.28 Å, all at 4.35 Å, none at 6.30 Å and none at 6.34 Å", "energy_meV_per_magnetic_atom": -31}, {"order": "spins opposed in all of the Pu1–Pu2 pairs at 4.28 Å, none at 4.35 Å, none at 6.30 Å and all at 6.34 Å", "energy_meV_per_magnetic_atom": -27}, {"order": "spins opposed in all of the Pu1–Pu2 pairs at 4.28 Å, none at 4.35 Å, all at 6.30 Å and none at 6.34 Å", "energy_meV_per_magnetic_atom": -26}, {"order": "parallel spins", "energy_meV_per_magnetic_atom": 0}]}, "ground_state": {"method": "r²SCAN+U", "program": "dft", "energy_above_hull_meV_per_atom": 46}, "notes_on_the_results": {"notes": ["By their coarse meshes of k-points, the list's energies can be several meV off.", "The crystal's relaxation began in space group P-3m1 with 15 atoms in the primitive cell, and didn't keep that symmetry.", "Spins are opposed in all of the Pu1–Pu2 pairs at 4.28 Å and in all at 4.35 Å. The pairs that O bridges at over 140° are Pu–O–Pu at 4.28 Å (177°) and 4.35 Å (176°), all opposed.", "This is the lowest state found from 13 collinear starts. The list's distances and energies, per Pu, are from rougher runs with fewer k-points, on the structure relaxed from parallel spins. With the two compared states relaxed and with the full k-points, this state lies 33 meV per Pu below parallel spins. The list leaves out further states, from −19.1 up.", "The electrons with a U may settle in several states, and this is the lowest that a search found in this cell. The orbitals with a U have less symmetry than the starting structure, and the atoms were free to follow. A run that starts from free atoms' orbitals, with high parallel spins, ends instead in a metal. That lies 13 meV per atom above the lowest state that a search of the orbitals finds, with both on a starting guess that a learned potential had relaxed and DFT hadn't."]}}